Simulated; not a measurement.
{"formula": "MgAg3Ga6", "space_group": "Cmc2_1", "property": "electric field gradients and quadrupole couplings", "method": {"name": "r²SCAN", "program": "dft", "known_error": "In our tests on 74 crystals, 83 quadrupole couplings of various elements lay typically 10% from the measured ones, and within 25% four times in five, though small ones can be far off."}, "notes": ["The gradients are for atoms at rest. Vzz is the tensor's principal value of largest size. A coupling is the size of eQVzz/h, for the isotope's tabulated quadrupole moment Q (Stone, IAEA, INDC(NDS)-0833, 2021). A site's number counts its element's sites in the structure's order."], "caution": "Some of these results are doubtful; see the notes after them.", "values": {"sites": {"Mg": {"Vzz_1e21_V_per_m2": 0.93, "asymmetry": 0.95, "isotope": "25Mg", "quadrupole_coupling_size_MHz": 4.5, "highest_NQR_line_MHz": 1.2}, "Ag1": {"Vzz_1e21_V_per_m2": -3.32, "asymmetry": 0.41}, "Ag2": {"Vzz_1e21_V_per_m2": 2.95, "asymmetry": 0.22}, "Ga1": {"Vzz_1e21_V_per_m2": 2.53, "asymmetry": 0.62, "Vzz_axis": "along a", "isotope": "69Ga", "quadrupole_coupling_size_MHz": 10.5, "highest_NQR_line_MHz": 5.55}, "Ga2": {"Vzz_1e21_V_per_m2": -1.84, "asymmetry": 0.14, "Vzz_axis": "towards a neighbouring Ag", "isotope": "69Ga", "quadrupole_coupling_size_MHz": 7.62, "highest_NQR_line_MHz": 3.82}, "Ga3": {"Vzz_1e21_V_per_m2": 4.5, "asymmetry": 0.17, "Vzz_axis": "at 83° to its shortest bond (to Ga)", "isotope": "69Ga", "quadrupole_coupling_size_MHz": 18.6, "highest_NQR_line_MHz": 9.35}, "Ga4": {"Vzz_1e21_V_per_m2": -5.52, "asymmetry": 0.03, "Vzz_axis": "at 16° to its shortest bond (to Ga)", "isotope": "69Ga", "quadrupole_coupling_size_MHz": 22.8, "highest_NQR_line_MHz": 11.4}}}, "structure": {"cell": {"a": 8.3, "b": 13.015, "c": 6.713}, "sites": [["Mg", "4a", 0, 0.1757, 0], ["Ag", "4a", 0, 0.3912, 0.0734], ["Ag", "8b", 0.1725, 0.122, 0.6486], ["Ga", "4a", 0, 0.0372, 0.325], ["Ga", "4a", 0, 0.2586, 0.4067], ["Ga", "8b", 0.1757, 0.4431, 0.4733], ["Ga", "8b", 0.2027, 0.3233, 0.7776]], "relaxed_in": "r²SCAN", "starting_structure": "a calculated one from the Alexandria database"}, "ground_state": {"method": "r²SCAN", "program": "dft", "energy_above_hull_meV_per_atom": 100, "magnetic_order": "none"}, "notes_on_the_results": {"notes": ["At Ga1, a coarser mesh of k-points changes the gradient by 7%.", "At Ga2, a coarser mesh of k-points changes the gradient by 8%.", "By Löwdin's projections, Ga1's p orbital along the axis of Vzz holds 0.64 electrons, and the two across it 0.78 each on average; Ga3's p orbital along the axis of Vzz holds 0.67 electrons, and the two across it 0.76 each on average; Ga4's p orbital along the axis of Vzz holds 0.83 electrons, and the two across it 0.69 each on average. These counts move charge from anions to cations, so they compare only between sites with like neighbours, and to about 0.03 electron. In our tests an imbalance of under 0.2 electron followed the gradient poorly.", "At Mg, Ag1 and Ag2, a coarser mesh of k-points may change the gradient by up to a quarter, or by 0.04 × 10²¹ V/m² where it is small.", "Where the asymmetry is near 1, Vzz's sign and axis say little."]}, "run_times": {"this_property": ["r²SCAN single point with electric field gradients, 2 runs (20 atoms): 52 s (240 k-points) and 2.2 min (576 k-points) on 16 vCPUs (Intel Xeon).", "r²SCAN single point (20 atoms, 240 k-points): 70 s on 16 vCPUs (Intel Xeon).", "Together these used 68 vCPU-minutes."]}}